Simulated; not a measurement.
{"material": "Nb₃Ga on Si(111)", "family": "metallic compounds on silicon and germanium", "design": {"semiconductor": "Si", "face": "(111)", "contact": "Nb3Ga"}, "name": "Nb₃Ga on Si(111)", "semiconductor": "Si", "semiconductor_face": "(111)", "contact": "Nb3Ga", "contact_structure": "relaxed from COD 1522559", "contact_space_group": "Pm-3n", "spin": "none, so any magnetic order is left out", "terminating_element": null, "segregated_element": null, "method": "Periodic cells of alternating semiconductor and contact, each with two interfaces and its own orientation of the contact, which takes the strain. The learned potential PET-MAD chose each cell's endings and arrangement. Our DFT code then relaxed all but the semiconductor's middle in r²SCAN (PAW, 480 eV). A barrier joins r²SCAN's Fermi level to the bulk's HSE06 band edges through the electrostatic potential in that middle, with spin–orbit coupling in the valence edge. It and the interface energy are means of the cell's two interfaces. The interface energy is against the bulk semiconductor and the strained contact, whose strain energy is the learned potential's, at the chemical potentials given, which are in the middle of any range that is left free, and against the pure element for any added atoms. That with no reservoir has each cell at the potentials that favour it least, of those that the two crystals allow. A relaxation has settled once its forces are under 0.12 eV/Å and the next step promises under 0.03 eV, or once they are under 0.35 eV/Å and two steps have gained under 0.03 eV.", "check_against_measurements": {"summary": "This method failed its comparison with measurements on such contacts. Against published barriers of 12 compound contacts on Si and Ge, half of them sputtered nitrides and most with one reading, it was 0.30 eV off (root mean square). The difference between two contacts was 0.36 eV off, which is worse than the 0.26 eV of predicting none, and had the right sign in only 7 of 18 pairs that differ by 0.2 eV or more. Three of the nitrides, including the worst miss, had an amorphous layer at the interface, which the calculation lacks, but it fails without them too. SiGe and interface energies are unchecked. So these values are this method's, and aren't known to be a real contact's.", "properties": {}}, "notes": ["every interface is clean and at 0 K; the search lets the outer 3 to 4 Å of each crystal mix, which for a reactive metal can take up most or all of the contact, as that may be only 11 Å thick", "the search is short and can miss the lowest arrangement, and the barriers have no image lowering or band bending", "the k-mesh is shifted to leave out the zone's centre, so states at a band's very edge aren't sampled; a negative barrier means that the Fermi level lies in the band, and its size is rough", "VASP supplied the band edges' small steps from the k-mesh to the true extrema, and the spin–orbit shift"], "caution": "Some of these results are doubtful; see the notes after them.", "electron_barrier_eV": 0.3, "hole_barrier_eV": 0.82, "hse06_band_gap_eV": 1.12, "interface_energy_J_per_m2": -0.04, "interface_energy_with_no_reservoir_J_per_m2": 0.09, "values_are": "means over the cells", "cells_without_a_result": 0, "barrier_standard_error_eV": 0.11, "barrier_standard_error_is": "from the difference between a cell's two interfaces", "chemical_potentials_against_the_elements_eV": {"Si": 0.0, "Nb": -0.16, "Ga": -0.47}, "cells": [{"contact_face": "(111)", "contact_strains_percent": [5.4, 5.4], "area_angstrom2": 51.3, "formula": "Ga8Nb29Si61", "electron_barrier_eV": 0.27, "hole_barrier_eV": 0.85, "interface_energy_J_per_m2": -0.09, "rough_electron_barriers_at_the_semiconductors_upper_and_lower_faces_from_the_field_in_its_middle_eV": [0.08, 0.45], "depth_of_the_deepest_atom_whose_bonding_differs_from_the_bulks_angstrom": 4.0, "k_mesh": [4, 4, 1], "largest_force_eV_per_angstrom": 0.103, "relaxation_settled": true, "thickest_mixed_layer_angstrom": 2.3, "contact_atoms": 37, "contact_atoms_over_3.6_angstrom_from_the_semiconductors": 18, "structure_from_the_learned_potential": {"lattice_angstrom": [[7.693, 0.0, 0.0], [-3.846, 6.662, 0.0], [0.733, 0.817, 35.727]], "species": ["Nb", "Nb", "Nb", "Ga", "Nb", "Nb", "Nb", "Ga", "Nb", "Nb", "Nb", "Si", "Si", "Si", "Si", "Si", "Nb", "Si", "Si", "Nb", "Si", "Si", "Si", "Si", "Si", "Si", "Si", "Si", "Si", "Si", "Si", "Si", "Si", "Si", "Si", "Si", "Si", "Si", "Si", "Si", "Si", "Si", "Si", "Si", "Si", "Si", "Si", "Si", "Si", "Si", "Si", "Si", "Si", "Si", "Si", "Si", "Si", "Si", "Si", "Si", "Si", "Si", "Si", "Si", "Si", "Si", "Si", "Si", "Nb", "Nb", "Si", "Si", "Si", "Si", "Nb", "Si", "Si", "Ga", "Nb", "Nb", "Nb", "Ga", "Nb", "Nb", "Nb", "Ga", "Nb", "Nb", "Nb", "Ga", "Nb", "Nb", "Nb", "Ga", "Nb", "Nb", "Nb", "Ga"], "cartesian_positions_angstrom": [[1.576, 3.431, -15.567], [4.552, 1.771, -15.559], [1.639, -0.021, -15.549], [-1.294, 3.943, -14.794], [0.669, 6.09, -14.289], [-0.316, 1.228, -14.204], [3.576, 4.589, -14.182], [2.529, 1.699, -13.503], [5.255, 2.186, -12.67], [0.66, 3.892, -12.549], [-2.136, 5.496, -12.427], [2.602, 6.291, -12.346], [0.174, 6.562, -11.78], [3.409, 3.81, -11.722], [0.085, 1.709, -11.52], [-1.432, 3.546, -10.701], [2.617, 1.632, -10.535], [-3.26, 6.436, -10.339], [1.59, 4.732, -10.309], [5.726, 0.756, -10.003], [-0.109, 6.682, -8.408], [5.782, 3.308, -8.361], [1.862, 3.38, -8.303], [3.82, 6.57, -8.109], [1.873, 1.15, -7.486], [-0.064, 4.466, -7.466], [3.83, 4.331, -7.449], [5.678, 1.099, -7.433], [1.923, 1.11, -5.104], [0.0, 4.442, -5.104], [5.77, 1.11, -5.104], [3.846, 4.442, -5.104], [3.846, 2.221, -4.318], [1.923, 5.552, -4.318], [0.0, 2.221, -4.318], [-1.923, 5.552, -4.318], [3.846, 2.221, -1.963], [1.923, 5.552, -1.963], [0.0, 2.221, -1.963], [-1.923, 5.552, -1.963], [-1.923, 3.331, -1.178], [-3.846, 6.662, -1.178], [1.923, 3.331, -1.178], [0.0, 6.662, -1.178], [-1.923, 3.331, 1.178], [-3.846, 6.662, 1.178], [1.923, 3.331, 1.178], [0.0, 6.662, 1.178], [0.0, 4.442, 1.963], [1.923, 1.11, 1.963], [3.846, 4.442, 1.963], [5.77, 1.11, 1.963], [0.0, 4.442, 4.318], [1.923, 1.11, 4.318], [3.846, 4.442, 4.318], [5.77, 1.11, 4.318], [1.923, 5.552, 5.104], [3.846, 2.221, 5.104], [-1.923, 5.552, 5.104], [0.0, 2.221, 5.104], [1.955, 5.56, 7.42], [-1.959, 5.45, 7.457], [-0.027, 2.208, 7.45], [3.796, 2.305, 7.466], [3.836, 0.072, 8.201], [1.841, 3.355, 8.348], [0.058, 0.032, 8.403], [5.762, 3.187, 8.458], [1.846, 5.65, 9.998], [-1.6, 5.438, 10.006], [3.774, 4.004, 10.438], [0.377, 3.529, 10.459], [3.938, 0.934, 10.506], [-0.15, 0.552, 10.972], [5.752, 2.682, 11.17], [2.231, 0.451, 12.013], [1.885, 4.211, 12.179], [-0.694, 4.757, 12.604], [4.18, 5.29, 12.722], [5.377, 0.343, 12.774], [0.536, 2.065, 12.948], [3.441, 2.508, 13.757], [-1.545, 3.006, 14.445], [-1.551, 6.478, 14.534], [1.342, 4.903, 14.548], [7.17, 0.33, 15.066], [1.316, 2.533, 15.833], [4.256, 4.289, 15.836], [4.347, 0.854, 15.845], [-0.59, 4.74, 16.589], [1.422, 0.346, 17.292], [2.354, 5.267, 17.319], [6.158, 2.034, 17.307], [3.305, 2.546, 18.001], [-2.514, 4.74, 18.714], [0.404, 6.477, 18.693], [0.475, 3.075, 18.709], [7.191, 0.341, 19.4]]}, "structure_relaxed_in_r2scan": {"lattice_angstrom": [[7.693, 0.0, 0.0], [-3.846, 6.662, 0.0], [0.742, 0.823, 35.596]], "species": ["Nb", "Nb", "Nb", "Ga", "Nb", "Nb", "Nb", "Ga", "Nb", "Nb", "Nb", "Si", "Si", "Si", "Si", "Si", "Nb", "Si", "Si", "Nb", "Si", "Si", "Si", "Si", "Si", "Si", "Si", "Si", "Si", "Si", "Si", "Si", "Si", "Si", "Si", "Si", "Si", "Si", "Si", "Si", "Si", "Si", "Si", "Si", "Si", "Si", "Si", "Si", "Si", "Si", "Si", "Si", "Si", "Si", "Si", "Si", "Si", "Si", "Si", "Si", "Si", "Si", "Si", "Si", "Si", "Si", "Si", "Si", "Nb", "Nb", "Si", "Si", "Si", "Si", "Nb", "Si", "Si", "Ga", "Nb", "Nb", "Nb", "Ga", "Nb", "Nb", "Nb", "Ga", "Nb", "Nb", "Nb", "Ga", "Nb", "Nb", "Nb", "Ga", "Nb", "Nb", "Nb", "Ga"], "cartesian_positions_angstrom": [[1.61, 3.445, -15.55], [4.602, 1.764, -15.544], [1.609, -0.012, -15.551], [-1.288, 3.959, -14.802], [0.683, 6.097, -14.297], [-0.298, 1.259, -14.202], [3.59, 4.578, -14.188], [2.517, 1.653, -13.527], [5.222, 2.18, -12.718], [0.654, 3.89, -12.575], [-2.149, 5.532, -12.479], [2.62, 6.298, -12.376], [0.183, 6.49, -11.797], [3.42, 3.795, -11.728], [0.016, 1.761, -11.499], [-1.481, 3.575, -10.766], [2.651, 1.588, -10.586], [-3.272, 6.475, -10.382], [1.645, 4.717, -10.316], [5.696, 0.7, -10.038], [-0.113, 6.701, -8.38], [5.786, 3.281, -8.391], [1.854, 3.382, -8.297], [3.816, 6.547, -8.134], [1.849, 1.144, -7.477], [-0.079, 4.471, -7.471], [3.839, 4.311, -7.456], [5.67, 1.088, -7.434], [1.923, 1.11, -5.104], [0.0, 4.442, -5.104], [5.77, 1.11, -5.104], [3.846, 4.442, -5.104], [3.846, 2.221, -4.318], [1.923, 5.552, -4.318], [0.0, 2.221, -4.318], [-1.923, 5.552, -4.318], [3.846, 2.221, -1.963], [1.923, 5.552, -1.963], [0.0, 2.221, -1.963], [-1.923, 5.552, -1.963], [-1.923, 3.331, -1.178], [-3.846, 6.662, -1.178], [1.923, 3.331, -1.178], [0.0, 6.662, -1.178], [-1.923, 3.331, 1.178], [-3.846, 6.662, 1.178], [1.923, 3.331, 1.178], [0.0, 6.662, 1.178], [0.0, 4.442, 1.963], [1.923, 1.11, 1.963], [3.846, 4.442, 1.963], [5.77, 1.11, 1.963], [0.0, 4.442, 4.318], [1.923, 1.11, 4.318], [3.846, 4.442, 4.318], [5.77, 1.11, 4.318], [1.923, 5.552, 5.104], [3.846, 2.221, 5.104], [-1.923, 5.552, 5.104], [0.0, 2.221, 5.104], [1.998, 5.573, 7.431], [-1.96, 5.406, 7.459], [0.019, 2.215, 7.46], [3.803, 2.281, 7.464], [3.818, 0.047, 8.226], [1.88, 3.384, 8.393], [0.099, 0.031, 8.418], [5.775, 3.164, 8.439], [1.865, 5.678, 9.994], [-1.644, 5.445, 10.027], [3.786, 3.991, 10.403], [0.351, 3.571, 10.44], [3.935, 0.925, 10.512], [-0.071, 0.521, 10.962], [5.775, 2.667, 11.124], [2.21, 0.456, 12.021], [1.898, 4.186, 12.126], [-0.714, 4.756, 12.599], [4.173, 5.232, 12.724], [5.344, 0.332, 12.739], [0.505, 2.064, 12.936], [3.374, 2.519, 13.777], [-1.576, 3.007, 14.393], [-1.618, 6.469, 14.496], [1.369, 4.884, 14.495], [7.143, 0.319, 15.032], [1.258, 2.543, 15.784], [4.264, 4.264, 15.779], [4.317, 0.84, 15.788], [-0.583, 4.72, 16.522], [1.447, 0.356, 17.22], [2.341, 5.28, 17.244], [6.129, 2.029, 17.216], [3.313, 2.546, 17.919], [-2.504, 4.741, 18.6], [0.426, 6.487, 18.577], [0.509, 3.083, 18.637], [7.207, 0.344, 19.283]]}}, {"contact_face": "(111)", "contact_strains_percent": [5.4, 5.4], "area_angstrom2": 51.3, "formula": "Ga8Nb30Si59", "electron_barrier_eV": 0.34, "hole_barrier_eV": 0.78, "interface_energy_J_per_m2": 0.01, "rough_electron_barriers_at_the_semiconductors_upper_and_lower_faces_from_the_field_in_its_middle_eV": [0.23, 0.45], "depth_of_the_deepest_atom_whose_bonding_differs_from_the_bulks_angstrom": 3.9, "k_mesh": [4, 4, 1], "largest_force_eV_per_angstrom": 0.098, "relaxation_settled": true, "thickest_mixed_layer_angstrom": 2.4, "contact_atoms": 38, "contact_atoms_over_3.6_angstrom_from_the_semiconductors": 19, "structure_from_the_learned_potential": {"lattice_angstrom": [[7.693, 0.0, 0.0], [-3.846, 6.662, 0.0], [2.108, 1.334, 35.443]], "species": ["Nb", "Nb", "Nb", "Ga", "Nb", "Nb", "Nb", "Ga", "Nb", "Nb", "Nb", "Si", "Si", "Si", "Si", "Si", "Nb", "Si", "Si", "Nb", "Si", "Si", "Si", "Si", "Si", "Si", "Si", "Si", "Si", "Si", "Si", "Si", "Si", "Si", "Si", "Si", "Si", "Si", "Si", "Si", "Si", "Si", "Si", "Si", "Si", "Si", "Si", "Si", "Si", "Si", "Si", "Si", "Si", "Si", "Si", "Si", "Si", "Si", "Si", "Si", "Si", "Si", "Si", "Si", "Si", "Si", "Si", "Si", "Nb", "Nb", "Si", "Si", "Si", "Nb", "Nb", "Si", "Ga", "Nb", "Nb", "Nb", "Ga", "Nb", "Nb", "Nb", "Ga", "Nb", "Nb", "Nb", "Ga", "Nb", "Nb", "Nb", "Ga", "Nb", "Nb", "Nb", "Ga"], "cartesian_positions_angstrom": [[6.67, 1.331, -15.532], [-0.159, 6.24, -15.523], [2.888, 4.546, -15.517], [-2.0, 4.02, -14.762], [0.954, 0.124, -14.201], [0.842, 3.487, -14.197], [3.79, 1.883, -14.093], [1.799, 6.246, -13.504], [-1.009, 2.17, -12.577], [-1.027, 5.591, -12.523], [3.753, 4.255, -12.504], [1.81, 1.852, -12.349], [0.307, -0.02, -11.645], [0.791, 4.085, -11.62], [4.374, 1.978, -11.434], [-1.762, 3.819, -10.691], [1.73, 6.47, -10.637], [2.881, 0.402, -10.366], [2.584, 4.003, -10.191], [0.722, 1.857, -9.95], [3.641, 6.548, -8.468], [-1.802, 3.372, -8.348], [0.115, 6.551, -8.259], [2.07, 3.253, -8.035], [1.944, 0.951, -7.537], [5.778, 1.144, -7.485], [3.991, 4.457, -7.439], [0.106, 4.386, -7.419], [1.923, 1.11, -5.104], [0.0, 4.442, -5.104], [5.77, 1.11, -5.104], [3.846, 4.442, -5.104], [3.846, 2.221, -4.318], [1.923, 5.552, -4.318], [0.0, 2.221, -4.318], [-1.923, 5.552, -4.318], [3.846, 2.221, -1.963], [1.923, 5.552, -1.963], [0.0, 2.221, -1.963], [-1.923, 5.552, -1.963], [-1.923, 3.331, -1.178], [-3.846, 6.662, -1.178], [1.923, 3.331, -1.178], [0.0, 6.662, -1.178], [-1.923, 3.331, 1.178], [-3.846, 6.662, 1.178], [1.923, 3.331, 1.178], [0.0, 6.662, 1.178], [0.0, 4.442, 1.963], [1.923, 1.11, 1.963], [3.846, 4.442, 1.963], [5.77, 1.11, 1.963], [0.0, 4.442, 4.318], [1.923, 1.11, 4.318], [3.846, 4.442, 4.318], [5.77, 1.11, 4.318], [1.923, 5.552, 5.104], [3.846, 2.221, 5.104], [-1.923, 5.552, 5.104], [0.0, 2.221, 5.104], [1.969, 5.414, 7.438], [-1.977, 5.809, 7.414], [-0.071, 2.186, 7.466], [3.854, 2.386, 7.509], [-1.832, 3.609, 8.059], [3.938, 0.091, 8.134], [1.816, 3.185, 8.453], [7.644, 0.023, 8.552], [5.467, 1.835, 9.843], [1.778, 5.414, 9.976], [-1.109, 4.327, 10.309], [3.301, 0.183, 10.398], [3.634, 3.494, 10.75], [-2.978, 6.155, 11.089], [0.946, 2.803, 11.146], [5.983, 0.539, 11.942], [0.152, 5.273, 12.395], [5.752, 3.134, 12.515], [2.944, 1.573, 12.555], [2.997, 4.897, 12.845], [0.277, 0.964, 13.485], [-1.899, 5.372, 14.2], [1.103, 3.556, 14.222], [4.852, 0.443, 14.306], [3.975, 3.138, 14.856], [-0.932, 2.608, 15.591], [2.986, 5.858, 15.635], [2.07, 0.938, 15.62], [0.078, 5.327, 16.329], [4.969, 1.465, 17.056], [1.978, 3.14, 17.06], [4.921, 4.857, 17.046], [0.108, 0.935, 17.778], [2.952, 0.401, 18.461], [-0.875, 3.657, 18.497], [2.083, 5.384, 18.459], [3.994, 3.159, 19.179]]}, "structure_relaxed_in_r2scan": {"lattice_angstrom": [[7.693, 0.0, 0.0], [-3.846, 6.662, 0.0], [2.057, 1.33, 35.317]], "species": ["Nb", "Nb", "Nb", "Ga", "Nb", "Nb", "Nb", "Ga", "Nb", "Nb", "Nb", "Si", "Si", "Si", "Si", "Si", "Nb", "Si", "Si", "Nb", "Si", "Si", "Si", "Si", "Si", "Si", "Si", "Si", "Si", "Si", "Si", "Si", "Si", "Si", "Si", "Si", "Si", "Si", "Si", "Si", "Si", "Si", "Si", "Si", "Si", "Si", "Si", "Si", "Si", "Si", "Si", "Si", "Si", "Si", "Si", "Si", "Si", "Si", "Si", "Si", "Si", "Si", "Si", "Si", "Si", "Si", "Si", "Si", "Nb", "Nb", "Si", "Si", "Si", "Nb", "Nb", "Si", "Ga", "Nb", "Nb", "Nb", "Ga", "Nb", "Nb", "Nb", "Ga", "Nb", "Nb", "Nb", "Ga", "Nb", "Nb", "Nb", "Ga", "Nb", "Nb", "Nb", "Ga"], "cartesian_positions_angstrom": [[6.738, 1.351, -15.522], [-0.141, 6.256, -15.488], [2.899, 4.496, -15.517], [-1.984, 4.018, -14.777], [0.971, 0.103, -14.209], [0.855, 3.503, -14.171], [3.806, 1.866, -14.049], [1.869, 6.206, -13.579], [-1.006, 2.139, -12.613], [-0.989, 5.621, -12.557], [3.749, 4.248, -12.52], [1.822, 1.85, -12.341], [0.329, -0.025, -11.675], [0.603, 3.978, -11.524], [4.428, 1.959, -11.43], [-1.84, 3.853, -10.746], [1.727, 6.329, -10.763], [2.933, 0.393, -10.349], [2.526, 3.886, -10.258], [0.782, 1.77, -9.95], [3.532, 6.513, -8.555], [-1.818, 3.427, -8.366], [0.186, 6.583, -8.235], [2.09, 3.193, -8.031], [1.954, 0.895, -7.558], [5.821, 1.198, -7.458], [3.962, 4.476, -7.443], [0.133, 4.391, -7.433], [1.923, 1.11, -5.104], [0.0, 4.442, -5.104], [5.77, 1.11, -5.104], [3.846, 4.442, -5.104], [3.846, 2.221, -4.318], [1.923, 5.552, -4.318], [0.0, 2.221, -4.318], [-1.923, 5.552, -4.318], [3.846, 2.221, -1.963], [1.923, 5.552, -1.963], [0.0, 2.221, -1.963], [-1.923, 5.552, -1.963], [-1.923, 3.331, -1.178], [-3.846, 6.662, -1.178], [1.923, 3.331, -1.178], [0.0, 6.662, -1.178], [-1.923, 3.331, 1.178], [-3.846, 6.662, 1.178], [1.923, 3.331, 1.178], [0.0, 6.662, 1.178], [0.0, 4.442, 1.963], [1.923, 1.11, 1.963], [3.846, 4.442, 1.963], [5.77, 1.11, 1.963], [0.0, 4.442, 4.318], [1.923, 1.11, 4.318], [3.846, 4.442, 4.318], [5.77, 1.11, 4.318], [1.923, 5.552, 5.104], [3.846, 2.221, 5.104], [-1.923, 5.552, 5.104], [0.0, 2.221, 5.104], [1.993, 5.388, 7.436], [-1.963, 5.882, 7.426], [-0.075, 2.184, 7.465], [3.858, 2.44, 7.511], [-1.808, 3.659, 8.038], [4.0, 0.121, 8.128], [1.802, 3.181, 8.473], [7.626, 0.039, 8.623], [5.42, 1.856, 9.839], [1.768, 5.416, 9.974], [-1.039, 4.303, 10.311], [3.29, 0.142, 10.4], [3.609, 3.457, 10.741], [-2.953, 6.053, 11.115], [0.956, 2.801, 11.214], [5.945, 0.521, 11.917], [0.128, 5.271, 12.405], [5.756, 3.098, 12.494], [2.944, 1.534, 12.553], [2.975, 4.871, 12.819], [0.228, 0.93, 13.483], [-1.929, 5.337, 14.179], [1.14, 3.532, 14.185], [4.844, 0.452, 14.276], [3.959, 3.126, 14.857], [-0.908, 2.584, 15.565], [2.956, 5.82, 15.588], [2.087, 0.879, 15.572], [0.079, 5.3, 16.274], [4.972, 1.423, 16.99], [1.949, 3.1, 17.008], [4.949, 4.852, 16.992], [0.091, 0.914, 17.694], [2.928, 0.422, 18.381], [-0.893, 3.62, 18.403], [2.098, 5.377, 18.384], [3.966, 3.147, 19.076]]}}], "notes_on_the_results": {"notes": ["at electron barriers under 0.11 eV the Fermi level is inside r²SCAN's own conduction band, whose electrons may hold the barrier up", "in all of its cells the two crystals have mixed, so the interface isn't abrupt: the barrier there is that of the mixed layer found, and not of the contact's own crystal and face, and the interface energy includes the heat of that reaction, as far as this thin cell and short search let it go", "the search could add or remove atoms at the chemical potentials given, as if from a reservoir, and the interface energy includes what that gained; had the two crystals been their only source, with pure elements left over, the same cells would give 0.09 J/m², or less if those elements reacted in turn"]}, "run_times": ["structure search with the learned potential PET-MAD, 2 runs (97 to 98 atoms): 707 to 716 s each on 16 vCPUs (AMD EPYC).", "r²SCAN relaxation in our DFT code, 2 runs (97 to 98 atoms): 66 to 235 s each on 16 vCPUs (AMD EPYC, Intel Xeon).", "r²SCAN single point in our DFT code (98 atoms): 277 s on 16 vCPUs (AMD EPYC).", "r²SCAN single point in our DFT code (97 atoms): 251 s on 16 vCPUs (Intel Xeon)."]}